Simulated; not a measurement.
{"formula": "Pd5ZnAs", "space_group": "P4/mmm", "property": "electric field gradients and quadrupole couplings", "method": {"name": "r²SCAN", "program": "dft", "known_error": "In our tests on 74 crystals, 83 quadrupole couplings of various elements lay typically 10% from the measured ones, and within 25% four times in five, though small ones can be far off."}, "caution": "Some of these results are doubtful; see the notes after them.", "values": {"sites": null}, "structure": {"cell": {"a": 3.96, "c": 6.862}, "sites": [["Pd", "1a", 0, 0, 0], ["Pd", "4i", 0, 0.5, 0.2798], ["Zn", "1c", 0.5, 0.5, 0], ["As", "1b", 0, 0, 0.5]], "relaxed_in": "r²SCAN", "starting_structure": "a calculated one, made by putting other elements into a structure from the Materials Project or the Crystallography Open Database and relaxing it with the learned potential PET-OMat"}, "ground_state": {"method": "r²SCAN", "program": "dft", "energy_above_hull_meV_per_atom": 0, "magnetic_order": "none"}, "notes_on_the_results": {"notes": ["The gradients are for atoms at rest. Vzz is the tensor's principal value of largest size, in 10²¹ V/m², and η its asymmetry. C_Q is the size of eQVzz/h, for ⁷⁵As, which has spin 3/2 and Q = +311 mb (Stone, IAEA, INDC(NDS)-0833, 2021). A site's number counts its element's sites in the structure's order. None is given as a value, since a gradient at As didn't settle.", "The gradient at As didn't settle, since its Vzz of about −0.20 changes by 0.06 on a coarser mesh of k-points.", "Vzz at other sites: Pd1 −3.72, Pd2 +2.19, Zn −0.46. Vzz at Pd is unsure, since it's what is left of large parts that cancel, on which our codes have disagreed.", "At another element's site that isn't called unsure, a coarser mesh of k-points may change the gradient by up to a quarter, or by 0.04 × 10²¹ V/m² where it is small."]}, "run_times": {"this_property": ["r²SCAN single point with electric field gradients (7 atoms, 3,600 k-points): 15 s on 16 vCPUs (AMD EPYC).", "r²SCAN single point with electric field gradients (7 atoms, 1,728 k-points): 22 s on 4 vCPUs (AMD EPYC).", "Together these used 5.5 vCPU-minutes."]}}